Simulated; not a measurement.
{"formula": "SrAg4As2", "space_group": "P4_2/mnm", "property": "band gap", "method": {"name": "HSE06, without phonons or spin–orbit coupling", "program": "dft", "known_error": "In our tests HSE06 closed several narrow gaps, of up to 0.3 eV, and an optical one of 0.75 eV. A zero can also be false where the real crystal has a lower symmetry."}, "caution": "The crystal's structure or ground state is in some doubt; see the notes after the results.", "values": {"band_gap_eV": 0.0}, "structure": {"cell": {"a": 8.156, "c": 4.34}, "sites": [["Sr", "2a", 0, 0, 0], ["Ag", "8i", 0.1593, 0.5869, 0], ["As", "4f", 0.2832, 0.2832, 0]], "relaxed_in": "r²SCAN", "starting_structure": "a calculated one from the Alexandria database"}, "ground_state": {"method": "r²SCAN", "program": "dft", "energy_above_hull_meV_per_atom": 7, "band_gap_eV": 0.0, "magnetic_order": "none"}, "notes_on_the_results": {"notes": ["The remaining notes are on the crystal's structure and ground state.", "Learned potentials relaxed some other structures of this formula and put them higher, and DFT didn't calculate them, so one may still be lower."]}, "run_times": {"this_property": ["HSE06 single point with band energies (14 atoms, 54 k-points, bands at 7 k-points): 36 s on 16 vCPUs (AMD EPYC)."]}}